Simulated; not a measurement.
{"formula": "MgSnP2", "space_group": "I-42d", "property": "band gap", "method": {"name": "HSE06, without phonons or spin–orbit coupling, but for the values that name the coupling", "program": "dft", "known_error": "In our tests on 150 semiconductors to which it gave 1 to 4 eV, HSE06 missed the measured gap by 0.3 eV on average, and was up to about 1 eV too narrow in ionic ones."}, "notes": ["The change that spin–orbit coupling makes to the gap is from HSE06 made self-consistent with it."], "values": {"band_gap_eV": 2.1, "gap_type": "direct", "valence_top_at": "Γ", "conduction_bottom_at": "Γ", "least_direct_gap_eV": 2.1, "band_gap_with_spin_orbit_eV": 2.09, "least_direct_gap_with_spin_orbit_eV": 2.09}, "structure": {"cell": {"a": 5.901, "c": 11.494}, "sites": [["Mg", "4a", 0, 0, 0], ["Sn", "4b", 0, 0, 0.5], ["P", "8d", 0.2538, 0.25, 0.125]], "relaxed_in": "r²SCAN", "starting_structure": "a calculated one from the Materials Project"}, "ground_state": {"method": "r²SCAN", "program": "dft", "energy_above_hull_meV_per_atom": 0, "band_gap_eV": 1.76, "band_gap_with_spin_orbit_eV": 1.76, "magnetic_order": "none"}, "run_times": {"this_property": ["HSE06 single point with band energies (8 atoms, 75 k-points, bands at 3 k-points): 52 s on 16 vCPUs (AMD EPYC).", "HSE06 single point (8 atoms, 16 k-points): 11 s on 16 vCPUs (AMD EPYC).", "HSE06+SOC single point (8 atoms, 16 k-points): 30 s on 16 vCPUs (Intel Xeon).", "Together these used 25 vCPU-minutes."]}}